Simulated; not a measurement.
{"series": "Li through sheets with no defect", "what_changes": "the sheet", "about": "These values are gathered from the members' own records, and the series may have further members that aren't given here. A pair of members is compared in the methods that have both. The methods disagree on it if two put it in opposite orders, each by more than any stated margin, and it's otherwise too close to tell if one is within that margin. Signs are counted likewise. A percentage is null where the mean size is within the margin. Agreement between methods doesn't show that they're right.", "quantities": [{"quantity": "the barrier for one neutral atom to pass through, from where it lands on the upper face (0 where it falls into the opening; a low one can hide a deep trap, as it leaves out the energy to get away), in eV", "methods_and_checks": ["Plane-wave PAW DFT in our DFT code, on a neutral, free-standing sheet. r²SCAN+rVV10 (in TaS₂ and NbS₂, rev-vdW-DF2) relaxed the minima and paths, which the learned potential PET-MAD-S 1.6 proposed, and the other functionals are single points at its structures. The barriers are unchecked, as we found no measured one for a metal's passage through a known opening. Against related measurements, mostly on supported sheets or bulk crystals, r²SCAN+rVV10 missed two of our marks. Taking a top under the free atom's energy plus 0.3 eV as passable, it gave 4 of 5 reported outcomes (3 of them inferred with DFT's help), but not the only one that was blocked, Au at bilayer silica. For K on graphene it gave a binding 46% (0.46 eV) stronger, and a height just over 7% lower, than those on graphite, against marks of 25% and 7%. It met our marks on 6 bond lengths in graphene's holes (1.2% off on average; 4 are EXAFS fits of N-doped carbon powders) and on adatoms' sites and magnetism (5 of 6 right, but not Co's site). The search can miss a lower path or minimum. A second one, with other random starts and twice the effort, moved 5 of 58 random cases' barriers by over 0.1 eV: one down by 0.4 eV (53%), and four up by 8 to 14%. Another learned potential led DFT to a barrier over 0.1 eV lower in 2 of 27 (by 4 to 5%), and to such a deeper minimum in 1 of 28 (by 7% of its binding). Cells about twice as large moved 10 barriers by 0.05 eV on average (1.5% of their mean, but 45% of the smallest), and their binding energies by up to 7%, though the cases that depend most on the k-mesh weren't among them. In 4 cases VASP, on the same structures, differed by up to 0.02 eV in the barrier (at most 8%) and up to 0.13 eV in the binding energy (29% of that one)."], "members": [{"member": "graphene", "r²SCAN+rVV10": 7.58, "HSE06+rVV10": 7.54, "rev-vdW-DF2": 7.52, "RPBE": 7.66}, {"member": "hexagonal bilayer SiO₂", "r²SCAN+rVV10": 0.52, "HSE06+rVV10": 0.51, "rev-vdW-DF2": 0.64, "RPBE": 0.6}, {"member": "monolayer 1H-MoSe₂", "r²SCAN+rVV10": 2.74, "HSE06+rVV10": 2.45, "rev-vdW-DF2": 2.84, "RPBE": 2.73}, {"member": "monolayer 1H-MoS₂", "r²SCAN+rVV10": 4.26, "HSE06+rVV10": 3.94, "rev-vdW-DF2": 4.39, "RPBE": 4.32}, {"member": "monolayer 1H-MoTe₂", "r²SCAN+rVV10": 1.5, "HSE06+rVV10": 1.34, "rev-vdW-DF2": 1.48, "RPBE": 1.39}, {"member": "monolayer 1H-NbS₂", "rev-vdW-DF2": 4.21, "r²SCAN+rVV10": 4.65, "RPBE": 4.26}, {"member": "monolayer 1H-TaS₂", "rev-vdW-DF2": 4.38, "r²SCAN+rVV10": 4.73, "RPBE": 4.41}, {"member": "monolayer 1H-WSe₂", "r²SCAN+rVV10": 2.95, "HSE06+rVV10": 2.79, "rev-vdW-DF2": 3.02, "RPBE": 2.9}, {"member": "monolayer 1H-WS₂", "r²SCAN+rVV10": 4.67, "HSE06+rVV10": 4.49, "rev-vdW-DF2": 4.75, "RPBE": 4.69}, {"member": "monolayer 1T-HfSe₂", "note": "The finer k-mesh moved r²SCAN+rVV10's barrier from 2.96 to 3.41 eV, so it probably depends on the cell's size too. On that mesh the guest leaves a band partly filled, which at this coverage costs an energy that a lone atom wouldn't pay.", "r²SCAN+rVV10": 3.41, "HSE06+rVV10": 3.36, "rev-vdW-DF2": 2.97, "RPBE": 2.93}, {"member": "monolayer 1T-HfS₂", "note": "The finer k-mesh moved r²SCAN+rVV10's barrier from 3.70 to 3.99 eV, so it probably depends on the cell's size too. On that mesh the guest leaves a band partly filled, which at this coverage costs an energy that a lone atom wouldn't pay.", "r²SCAN+rVV10": 3.99, "HSE06+rVV10": 3.96, "rev-vdW-DF2": 3.65, "RPBE": 3.64}, {"member": "monolayer 1T-PtSe₂", "r²SCAN+rVV10": 1.87, "HSE06+rVV10": 1.81, "rev-vdW-DF2": 1.72, "RPBE": 1.61}, {"member": "monolayer 1T-PtS₂", "r²SCAN+rVV10": 2.67, "HSE06+rVV10": 2.58, "rev-vdW-DF2": 2.54, "RPBE": 2.49}, {"member": "monolayer 1T-SnS₂", "r²SCAN+rVV10": 3.02, "HSE06+rVV10": 2.92, "rev-vdW-DF2": 2.71, "RPBE": 2.6}, {"member": "monolayer 1T-TiS₂", "r²SCAN+rVV10": 3.28, "HSE06+rVV10": 3.06, "rev-vdW-DF2": 3.05, "RPBE": 2.87}, {"member": "monolayer 1T-ZrS₂", "note": "The finer k-mesh moved r²SCAN+rVV10's barrier from 3.42 to 3.70 eV, so it probably depends on the cell's size too. On that mesh the guest leaves a band partly filled, which at this coverage costs an energy that a lone atom wouldn't pay.", "r²SCAN+rVV10": 3.7, "HSE06+rVV10": 3.63, "rev-vdW-DF2": 3.38, "RPBE": 3.28}, {"member": "monolayer GaS", "r²SCAN+rVV10": 1.16, "HSE06+rVV10": 1.15, "rev-vdW-DF2": 1.23, "RPBE": 1.17}, {"member": "monolayer GaSe", "note": "The finer k-mesh moved r²SCAN+rVV10's binding energy from 1.16 to 0.99 eV, so it probably depends on the cell's size too. On that mesh the guest leaves a band partly filled, which at this coverage costs an energy that a lone atom wouldn't pay.", "r²SCAN+rVV10": 0.96, "HSE06+rVV10": 0.91, "rev-vdW-DF2": 1.12, "RPBE": 1.03}, {"member": "monolayer InSe", "note": "The finer k-mesh moved r²SCAN+rVV10's binding energy from 1.87 to 1.59 eV, so it probably depends on the cell's size too. On that mesh the guest leaves a band partly filled, which at this coverage costs an energy that a lone atom wouldn't pay.", "r²SCAN+rVV10": 1.16, "HSE06+rVV10": 1.1, "rev-vdW-DF2": 1.1, "RPBE": 1.14}, {"member": "monolayer h-BN", "r²SCAN+rVV10": 6.7, "HSE06+rVV10": 6.85, "rev-vdW-DF2": 6.71, "RPBE": 6.64}], "agreement": {"margin": 0.1, "all methods": {"on_each_member's_sign": {"agree": 20, "disagree": 0}, "on_each_pair's_order": {"agree": 176, "disagree": 4, "too_close_to_tell": 10}}, "rev-vdW-DF2 against r²SCAN+rVV10": {"on_each_member's_sign": {"agree": 20, "disagree": 0}, "on_each_pair's_order": {"agree": 177, "disagree": 2, "too_close_to_tell": 11}, "mean_difference": -0.106, "mean_absolute_difference_as_percent_of_the_mean_size": 5.5, "mean_absolute_difference_in_changes_between_members_as_percent_of_their_mean_size": 11.2}, "RPBE against r²SCAN+rVV10": {"on_each_member's_sign": {"agree": 20, "disagree": 0}, "on_each_pair's_order": {"agree": 178, "disagree": 1, "too_close_to_tell": 11}, "mean_difference": -0.158, "mean_absolute_difference_as_percent_of_the_mean_size": 5.8, "mean_absolute_difference_in_changes_between_members_as_percent_of_their_mean_size": 11.0}, "HSE06+rVV10 against r²SCAN+rVV10": {"on_each_member's_sign": {"agree": 18, "disagree": 0}, "on_each_pair's_order": {"agree": 149, "disagree": 0, "too_close_to_tell": 4}, "mean_difference": -0.0972, "mean_absolute_difference_as_percent_of_the_mean_size": 3.7, "mean_absolute_difference_in_changes_between_members_as_percent_of_their_mean_size": 5.7}}}, {"quantity": "the atom's binding energy in the deepest minimum that was found at the opening with the sheet's atoms in their places, from the free atom (positive where it binds), in eV", "methods_and_checks": ["Plane-wave PAW DFT in our DFT code, on a neutral, free-standing sheet. r²SCAN+rVV10 (in TaS₂ and NbS₂, rev-vdW-DF2) relaxed the minima and paths, which the learned potential PET-MAD-S 1.6 proposed, and the other functionals are single points at its structures. The barriers are unchecked, as we found no measured one for a metal's passage through a known opening. Against related measurements, mostly on supported sheets or bulk crystals, r²SCAN+rVV10 missed two of our marks. Taking a top under the free atom's energy plus 0.3 eV as passable, it gave 4 of 5 reported outcomes (3 of them inferred with DFT's help), but not the only one that was blocked, Au at bilayer silica. For K on graphene it gave a binding 46% (0.46 eV) stronger, and a height just over 7% lower, than those on graphite, against marks of 25% and 7%. It met our marks on 6 bond lengths in graphene's holes (1.2% off on average; 4 are EXAFS fits of N-doped carbon powders) and on adatoms' sites and magnetism (5 of 6 right, but not Co's site). The search can miss a lower path or minimum. A second one, with other random starts and twice the effort, moved 5 of 58 random cases' barriers by over 0.1 eV: one down by 0.4 eV (53%), and four up by 8 to 14%. Another learned potential led DFT to a barrier over 0.1 eV lower in 2 of 27 (by 4 to 5%), and to such a deeper minimum in 1 of 28 (by 7% of its binding). Cells about twice as large moved 10 barriers by 0.05 eV on average (1.5% of their mean, but 45% of the smallest), and their binding energies by up to 7%, though the cases that depend most on the k-mesh weren't among them. In 4 cases VASP, on the same structures, differed by up to 0.02 eV in the barrier (at most 8%) and up to 0.13 eV in the binding energy (29% of that one)."], "members": [{"member": "graphene", "r²SCAN+rVV10": 1.38, "HSE06+rVV10": 1.32, "rev-vdW-DF2": 1.31, "RPBE": 1.03}, {"member": "hexagonal bilayer SiO₂", "r²SCAN+rVV10": 0.32, "HSE06+rVV10": 0.23, "rev-vdW-DF2": 0.51, "RPBE": 0.0}, {"member": "monolayer 1H-MoSe₂", "r²SCAN+rVV10": 1.6, "HSE06+rVV10": 1.63, "rev-vdW-DF2": 1.4, "RPBE": 1.08}, {"member": "monolayer 1H-MoS₂", "r²SCAN+rVV10": 1.9, "HSE06+rVV10": 1.93, "rev-vdW-DF2": 1.72, "RPBE": 1.41}, {"member": "monolayer 1H-MoTe₂", "r²SCAN+rVV10": 1.49, "HSE06+rVV10": 1.6, "rev-vdW-DF2": 1.33, "RPBE": 1.02}, {"member": "monolayer 1H-NbS₂", "rev-vdW-DF2": 3.76, "r²SCAN+rVV10": 3.67, "RPBE": 3.43}, {"member": "monolayer 1H-TaS₂", "rev-vdW-DF2": 3.59, "r²SCAN+rVV10": 3.52, "RPBE": 3.26}, {"member": "monolayer 1H-WSe₂", "r²SCAN+rVV10": 1.2, "HSE06+rVV10": 1.18, "rev-vdW-DF2": 1.03, "RPBE": 0.68}, {"member": "monolayer 1H-WS₂", "r²SCAN+rVV10": 1.45, "HSE06+rVV10": 1.42, "rev-vdW-DF2": 1.29, "RPBE": 0.95}, {"member": "monolayer 1T-HfSe₂", "note": "The finer k-mesh moved r²SCAN+rVV10's barrier from 2.96 to 3.41 eV, so it probably depends on the cell's size too. On that mesh the guest leaves a band partly filled, which at this coverage costs an energy that a lone atom wouldn't pay.", "r²SCAN+rVV10": 2.69, "HSE06+rVV10": 2.63, "rev-vdW-DF2": 2.67, "RPBE": 2.44}, {"member": "monolayer 1T-HfS₂", "note": "The finer k-mesh moved r²SCAN+rVV10's barrier from 3.70 to 3.99 eV, so it probably depends on the cell's size too. On that mesh the guest leaves a band partly filled, which at this coverage costs an energy that a lone atom wouldn't pay.", "r²SCAN+rVV10": 2.83, "HSE06+rVV10": 2.75, "rev-vdW-DF2": 2.83, "RPBE": 2.6}, {"member": "monolayer 1T-PtSe₂", "r²SCAN+rVV10": 2.09, "HSE06+rVV10": 2.0, "rev-vdW-DF2": 2.01, "RPBE": 1.71}, {"member": "monolayer 1T-PtS₂", "r²SCAN+rVV10": 2.23, "HSE06+rVV10": 2.1, "rev-vdW-DF2": 2.11, "RPBE": 1.84}, {"member": "monolayer 1T-SnS₂", "r²SCAN+rVV10": 2.76, "HSE06+rVV10": 2.64, "rev-vdW-DF2": 2.82, "RPBE": 2.5}, {"member": "monolayer 1T-TiS₂", "r²SCAN+rVV10": 3.5, "HSE06+rVV10": 3.28, "rev-vdW-DF2": 3.4, "RPBE": 3.17}, {"member": "monolayer 1T-ZrS₂", "note": "The finer k-mesh moved r²SCAN+rVV10's barrier from 3.42 to 3.70 eV, so it probably depends on the cell's size too. On that mesh the guest leaves a band partly filled, which at this coverage costs an energy that a lone atom wouldn't pay.", "r²SCAN+rVV10": 3.06, "HSE06+rVV10": 2.95, "rev-vdW-DF2": 3.03, "RPBE": 2.83}, {"member": "monolayer GaS", "r²SCAN+rVV10": 1.19, "HSE06+rVV10": 1.18, "rev-vdW-DF2": 1.21, "RPBE": 0.95}, {"member": "monolayer GaSe", "note": "The finer k-mesh moved r²SCAN+rVV10's binding energy from 1.16 to 0.99 eV, so it probably depends on the cell's size too. On that mesh the guest leaves a band partly filled, which at this coverage costs an energy that a lone atom wouldn't pay.", "r²SCAN+rVV10": 0.99, "HSE06+rVV10": 0.92, "rev-vdW-DF2": 1.21, "RPBE": 0.89}, {"member": "monolayer InSe", "note": "The finer k-mesh moved r²SCAN+rVV10's binding energy from 1.87 to 1.59 eV, so it probably depends on the cell's size too. On that mesh the guest leaves a band partly filled, which at this coverage costs an energy that a lone atom wouldn't pay.", "r²SCAN+rVV10": 1.59, "HSE06+rVV10": 1.53, "rev-vdW-DF2": 1.79, "RPBE": 1.44}, {"member": "monolayer h-BN", "r²SCAN+rVV10": 0.14, "HSE06+rVV10": 0.14, "rev-vdW-DF2": 0.18, "RPBE": -0.06}], "agreement": {"margin": 0.1, "all methods": {"on_each_member's_sign": {"agree": 18, "disagree": 0, "too_close_to_tell": 2}, "on_each_pair's_order": {"agree": 168, "disagree": 1, "too_close_to_tell": 21}}, "rev-vdW-DF2 against r²SCAN+rVV10": {"on_each_member's_sign": {"agree": 20, "disagree": 0}, "on_each_pair's_order": {"agree": 171, "disagree": 1, "too_close_to_tell": 18}, "mean_difference": -0.02, "mean_absolute_difference_as_percent_of_the_mean_size": 5.5, "mean_absolute_difference_in_changes_between_members_as_percent_of_their_mean_size": 12.7}, "RPBE against r²SCAN+rVV10": {"on_each_member's_sign": {"agree": 18, "disagree": 0, "too_close_to_tell": 2}, "on_each_pair's_order": {"agree": 171, "disagree": 1, "too_close_to_tell": 18}, "mean_difference": -0.322, "mean_absolute_difference_as_percent_of_the_mean_size": 16.2, "mean_absolute_difference_in_changes_between_members_as_percent_of_their_mean_size": 12.2}, "HSE06+rVV10 against r²SCAN+rVV10": {"on_each_member's_sign": {"agree": 18, "disagree": 0}, "on_each_pair's_order": {"agree": 142, "disagree": 0, "too_close_to_tell": 11}, "mean_difference": -0.0544, "mean_absolute_difference_as_percent_of_the_mean_size": 4.1, "mean_absolute_difference_in_changes_between_members_as_percent_of_their_mean_size": 7.8}}}]}